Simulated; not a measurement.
{"formula": "Ag3(PF6)Br2", "space_group": "C2/m", "property": "refractive index and optical absorption", "method": {"name": "r²SCAN by independent particles, moved to HSE06's gap, without excitons, local fields, phonons or spin–orbit coupling", "program": "dft", "known_error": "In our tests on 54 crystals with direct gaps over 1.2 eV, it missed the refractive index measured below the gap by 3% on average, while Abbe numbers were about a quarter too high, and absorption near the edge was often only half the measured."}, "notes": ["The onsets share the error of HSE06's gap. In our tests on 80 compounds of Cu or Ag, HSE06 missed the measured gap by 0.35 eV on average, and was usually too narrow.", "The remaining notes are on the crystal's structure and ground state.", "r²SCAN puts Cu's and Ag's filled d levels too high, so such a compound's gap is typically 1 to 2 eV too narrow, and can close."], "structure": {"cell": {"a": 13.484, "b": 6.785, "c": 4.58, "beta": 92.04}, "sites": [["Ag", "2a", 0, 0, 0], ["Ag", "4f", 0.25, 0.25, 0.5], ["P", "2d", 0, 0.5, 0.5], ["Br", "4i", 0.1894, 0, 0.1037], ["F", "4i", 0.4087, 0, 0.7182], ["F", "8j", 0.0554, 0.3306, 0.695]], "relaxed_in": "r²SCAN", "starting_structure": "a calculated one from the Alexandria database"}, "values": {"refractive_index_at_long_wavelengths": 1.77, "electronic_permittivity": 3.12, "refractive_index_at_589_nm": 1.8, "refractive_index_at_589_nm_by_polarisation": {"at 24° from a": 1.75, "along b": 1.79, "at 26° from c": 1.86}, "birefringence_at_long_wavelengths": 0.096, "birefringence_at_589_nm": 0.109, "abbe_number": 30, "onset_of_direct_absorption_at_1_per_μm_eV": 4.34, "onset_above_band_gap_eV": 1.14, "onset_of_direct_absorption_at_10_per_μm_eV": 5.12, "direct_absorption_at_589_nm_per_μm": 0, "efficiency_of_an_ideal_solar_cell_0.5_μm_thick_by_direct_absorption_percent": 0.5}, "ground_state": {"method": "r²SCAN", "program": "dft", "energy_above_hull_meV_per_atom": 0, "magnetic_order": "none"}, "notes_on_the_results": {"notes": ["Every transition is moved up by 0.91 eV, which makes the least direct gap 3.20 eV, as in HSE06. That is also its band gap.", "The transition across r²SCAN's least direct gap, at Γ, is forbidden or nearly so: its Kane energy 2|p|²/m is under 0.01 eV. The first transition at that point whose mean Kane energy is 1 eV or more lies 1.99 eV higher.", "Direct absorption that is under 1 per μm, but can still matter in a thick piece, begins at the least direct gap of 3.20 eV.", "Some polarisation reaches 1 per μm at 4.21 eV, and at 5.17 eV all of them do, a spread of 0.96 eV. The first polarisation lies along b and the last nearly perpendicular to the bc plane, 90° apart.", "Up to 10 eV, the mean ε₂, smoothed by 0.1 eV, has peaks of 2.7 at 6.9 eV, 3.2 at 7.7 eV and 3.4 at 8.8 eV.", "Sunlight (AM1.5G) offers 1.1 mA/cm² above the band gap of 3.20 eV, of which a film 500 nm thick on a mirror, with no reflection at its front, absorbs 0.2. With only the radiative loss of a perfect absorber with that gap, a film's efficiency would be 0.5%."]}, "run_times": {"this_property": ["HSE06 single point with band energies (12 atoms, 48 k-points, bands at 3 k-points): 12 s on 16 vCPUs (AMD EPYC).", "r²SCAN single point with independent-particle optics (12 atoms, 90 k-points, 102 bands, k·p interpolation between the k-points): 49 s on 4 vCPUs (Intel Xeon).", "r²SCAN single point with independent-particle optics (12 atoms, 90 k-points, 1 k-point for the optics, 19 empty bands): 24 s on 4 vCPUs (Intel Xeon).", "Together these used 8.1 vCPU-minutes."]}}